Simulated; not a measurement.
{"formula": "RbAl2F7", "space_group": "P2/m", "property": "electric field gradients and quadrupole couplings", "method": {"name": "r²SCAN", "program": "dft", "known_error": "In our tests on 74 crystals, 83 quadrupole couplings of various elements lay typically 10% from the measured ones, and within 25% four times in five, though small ones can be far off."}, "notes": ["The gradients are for atoms at rest. Vzz is the tensor's principal value of largest size. A coupling is the size of eQVzz/h, for the isotope's tabulated quadrupole moment Q (Stone, IAEA, INDC(NDS)-0833, 2021). A site's number counts its element's sites in the structure's order.", "The remaining notes are on the crystal's structure and ground state.", "The gap of a halide in r²SCAN is typically 25 to 35% too narrow, by our tests."], "caution": "Some of these results are doubtful; see the notes after them.", "structure": {"cell": {"a": 5.811, "b": 3.645, "c": 6.78, "beta": 102.46}, "sites": [["Rb", "1a", 0, 0, 0], ["Al", "2n", 0.3111, 0.5, 0.6073], ["F", "1f", 0, 0.5, 0.5], ["F", "2m", 0.3082, 0, 0.5949], ["F", "2n", 0.2737, 0.5, 0.8511], ["F", "2n", 0.3652, 0.5, 0.3438]], "relaxed_in": "r²SCAN", "starting_structure": "a calculated one from the Alexandria database"}, "values": {"sites": {"Rb": {"Vzz_1e21_V_per_m2": -6.98, "asymmetry": 0.92, "isotope": "87Rb", "quadrupole_coupling_size_MHz": 22.5, "highest_NQR_line_MHz": 12.8}, "Al": {"Vzz_1e21_V_per_m2": -1.76, "asymmetry": 0.17, "Vzz_axis": "towards a neighbouring F", "isotope": "27Al", "quadrupole_coupling_size_MHz": 6.25, "highest_NQR_line_MHz": 1.86}, "F1": {"Vzz_1e21_V_per_m2": 11.9, "asymmetry": 0.05}, "F2": {"Vzz_1e21_V_per_m2": 12.3, "asymmetry": 0.05}, "F3": {"Vzz_1e21_V_per_m2": 6.79, "asymmetry": 0.05}, "F4": {"Vzz_1e21_V_per_m2": -6.81, "asymmetry": 0.79}}}, "ground_state": {"method": "r²SCAN", "program": "dft", "energy_above_hull_meV_per_atom": 42, "magnetic_order": "none"}, "notes_on_the_results": {"notes": ["By Löwdin's projections, Al's p orbital along the axis of Vzz holds 0.36 electrons, and the two across it 0.35 each on average. These counts move charge from anions to cations, so they compare only between sites with like neighbours, and to about 0.03 electron. In our tests an imbalance of under 0.2 electron followed the gradient poorly.", "Where the asymmetry is near 1, Vzz's sign and axis say little."]}, "run_times": {"this_property": ["r²SCAN single point with electric field gradients (10 atoms, 280 k-points): 19 s on 4 vCPUs (Intel Xeon).", "r²SCAN single point (10 atoms, 280 k-points): 21 s on 4 vCPUs (Intel Xeon).", "Together these used 2.7 vCPU-minutes."]}}